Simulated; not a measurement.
{"formula": "La4Pd10In21", "space_group": "C2/m", "property": "electric field gradients and quadrupole couplings", "method": {"name": "r²SCAN", "program": "our DFT code", "known_error": "In our tests on 74 crystals, 83 quadrupole couplings of various elements lay typically 10% from the measured ones, and within 25% four times in five, though small ones can be far off."}, "notes": ["The gradients are for atoms at rest. Vzz is the tensor's principal value of largest size. A coupling is the size of eQVzz/h, for the isotope's tabulated quadrupole moment Q (Stone, IAEA, INDC(NDS)-0833, 2021). A site's number counts its element's sites in the structure's order.", "Spin–orbit coupling is left out, which can move the gradients at and beside In. In our tests it moved some heavy elements' by next to nothing, and Bi's in Bi₂Se₃ by over half."], "caution": "Some of these results are doubtful; see the notes after them.", "structure": {"cell": {"a": 23.424, "b": 4.557, "c": 17.355, "beta": 124.7}, "sites": [["La", "4i", 0.2708, 0, 0.6748], ["La", "4i", 0.3784, 0, 0.1676], ["Pd", "4i", 0.005, 0, 0.6867], ["Pd", "4i", 0.154, 0, 0.3884], ["Pd", "4i", 0.2502, 0, 0.8847], ["Pd", "4i", 0.366, 0, 0.3961], ["Pd", "4i", 0.4755, 0, 0.8899], ["In", "2a", 0, 0, 0], ["In", "4i", 0.0416, 0, 0.8685], ["In", "4i", 0.1013, 0, 0.4965], ["In", "4i", 0.1146, 0, 0.204], ["In", "4i", 0.1288, 0, 0.6957], ["In", "4i", 0.2018, 0, 0.0015], ["In", "4i", 0.2502, 0, 0.2066], ["In", "4i", 0.3, 0, 0.4971], ["In", "4i", 0.3843, 0, 0.9482], ["In", "4i", 0.4355, 0, 0.7037], ["In", "4i", 0.4917, 0, 0.408]], "relaxed_in": "r²SCAN", "starting_structure": "a measured one from the Crystallography Open Database"}, "values": {"sites": {"La1": {"Vzz_1e21_V_per_m2": 7.8, "asymmetry": 0.62, "isotope": "139La", "quadrupole_coupling_size_MHz": 38.9, "highest_NQR_line_MHz": 7.99}, "La2": {"Vzz_1e21_V_per_m2": 9.9, "asymmetry": 0.48, "isotope": "139La", "quadrupole_coupling_size_MHz": 49.3, "highest_NQR_line_MHz": 10.3}, "Pd1": {"Vzz_1e21_V_per_m2": -2.35, "asymmetry": 0.73, "isotope": "105Pd", "quadrupole_coupling_size_MHz": 37.5, "highest_NQR_line_MHz": 10.4}, "Pd2": {"Vzz_1e21_V_per_m2": -0.78, "asymmetry": 0.43, "isotope": "105Pd", "quadrupole_coupling_size_MHz": 12.5, "highest_NQR_line_MHz": 3.63}, "Pd3": {"Vzz_1e21_V_per_m2": -1.46, "asymmetry": 0.47, "isotope": "105Pd", "quadrupole_coupling_size_MHz": 23.3, "highest_NQR_line_MHz": 6.72}, "Pd4": {"Vzz_1e21_V_per_m2": null}, "Pd5": {"Vzz_1e21_V_per_m2": -0.97, "asymmetry": 0.2, "isotope": "105Pd", "quadrupole_coupling_size_MHz": 15.5, "highest_NQR_line_MHz": 4.62}, "In1": {"Vzz_1e21_V_per_m2": 10.8, "asymmetry": 0.35, "Vzz_axis": "at 87° to its shortest bond (to Pd)", "isotope": "115In", "quadrupole_coupling_size_MHz": 201, "highest_NQR_line_MHz": 33.1}, "In2": {"Vzz_1e21_V_per_m2": -5.94, "asymmetry": 0.74, "Vzz_axis": "towards a neighbouring In", "isotope": "115In", "quadrupole_coupling_size_MHz": 111, "highest_NQR_line_MHz": 17.6}, "In3": {"Vzz_1e21_V_per_m2": -9.33, "asymmetry": 0.71, "Vzz_axis": "towards a neighbouring Pd", "isotope": "115In", "quadrupole_coupling_size_MHz": 174, "highest_NQR_line_MHz": 27.8}, "In4": {"Vzz_1e21_V_per_m2": 5.14, "asymmetry": 0.95, "Vzz_axis": "at 55° to its shortest bond (to Pd)", "isotope": "115In", "quadrupole_coupling_size_MHz": 96.0, "highest_NQR_line_MHz": 14.8}, "In5": {"Vzz_1e21_V_per_m2": -5.35, "asymmetry": 0.86, "Vzz_axis": "at 37° to its shortest bond (to Pd)", "isotope": "115In", "quadrupole_coupling_size_MHz": 99.8, "highest_NQR_line_MHz": 15.6}, "In6": {"Vzz_1e21_V_per_m2": 8.32, "asymmetry": 0.69, "Vzz_axis": "along a", "isotope": "115In", "quadrupole_coupling_size_MHz": 155, "highest_NQR_line_MHz": 24.9}, "In7": {"Vzz_1e21_V_per_m2": 9.94, "asymmetry": 0.45, "Vzz_axis": "at 88° to its shortest bond (to Pd)", "isotope": "115In", "quadrupole_coupling_size_MHz": 186, "highest_NQR_line_MHz": 30.4}, "In8": {"Vzz_1e21_V_per_m2": 3.9, "asymmetry": 0.72, "Vzz_axis": "at 86° to its shortest bond (to Pd)", "isotope": "115In", "quadrupole_coupling_size_MHz": 72.8, "highest_NQR_line_MHz": 11.6}, "In9": {"Vzz_1e21_V_per_m2": -16.2, "asymmetry": 0.95, "Vzz_axis": "towards a neighbouring Pd", "isotope": "115In", "quadrupole_coupling_size_MHz": 302, "highest_NQR_line_MHz": 46.4}, "In10": {"Vzz_1e21_V_per_m2": 4.87, "asymmetry": 0.15, "Vzz_axis": "towards a neighbouring Pd", "isotope": "115In", "quadrupole_coupling_size_MHz": 90.9, "highest_NQR_line_MHz": 15.1}, "In11": {"Vzz_1e21_V_per_m2": -1.36, "asymmetry": 0.71, "Vzz_axis": "at 48° to its shortest bond (to Pd)", "isotope": "115In", "quadrupole_coupling_size_MHz": 25.3, "highest_NQR_line_MHz": 4.04}}}, "ground_state": {"method": "r²SCAN", "program": "our DFT code", "energy_above_hull_meV_per_atom": 0, "magnetic_order": "none"}, "notes_on_the_results": {"notes": ["In 10²¹ V/m², Vzz comes out as +1.18 (asymmetry 0.30) at Pd4. That isn't given as a value, since it changes much with the k-points.", "At In8, a coarser mesh of k-points changes the gradient by 7%.", "At In11, a coarser mesh of k-points changes the gradient by 20%.", "By Löwdin's projections, In1's p orbital along the axis of Vzz holds 0.63 electrons, and the two across it 0.75 each on average; In7's p orbital along the axis of Vzz holds 0.62 electrons, and the two across it 0.74 each on average; In9's p orbital along the axis of Vzz holds 0.75 electrons, and the two across it 0.56 each on average. These counts move charge from anions to cations, so they compare only between sites with like neighbours, and to about 0.03 electron. In our tests an imbalance of under 0.2 electron followed the gradient poorly.", "The gradient at Pd1, Pd2, Pd3 and Pd5 is what is left of large parts that cancel. In our repeats of gradients over 0.3 × 10²¹ V/m² that passed our other checks, our DFT code's and VASP's sizes differed by over a quarter at 3 of 36 sites of Pd and 12 of 55 of Pt.", "At La1, La2, Pd1, Pd2, Pd3 and Pd5, a coarser mesh of k-points may change the gradient by up to a quarter, or by 0.04 × 10²¹ V/m² where it is small.", "Where the asymmetry is near 1, Vzz's sign and axis say little."]}, "run_times": {"this_property": ["Our DFT code, r²SCAN single point with electric field gradients, 2 runs (35 atoms): 46 s (81 k-points) and 62 s (144 k-points) on 16 vCPUs (AMD EPYC).", "Our DFT code, r²SCAN single point (35 atoms, 135 k-points): 2.0 min on 16 vCPUs (AMD EPYC).", "Together these used 60 vCPU-minutes."]}}